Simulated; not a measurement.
{"formula": "AlF3", "space_group": "Im-3", "property": "large polarons", "method": {"name": "r²SCAN, by Fröhlich's model and Feynman's solution of it, from the band masses, the Born charges and the vibrations at Γ", "program": "dft", "known_error": "In our tests on six simple semiconductors and halides, the electrons' coupling lay within 20% of the value that follows from measurements in five (listed by Devreese, arXiv:cond-mat/0004497) and was half of it in CuCl (whose measured phonon we took from memory), and holes, edges of d or f bands and compounds of Pb, Bi or Po weren't tested."}, "notes": ["Masses are in electron masses, at the polar phonons' energy from each band edge, and α is the Fröhlich coupling. The model leaves out short-range forces, which can trap a carrier whatever its α.", "The remaining notes are on the crystal's structure and ground state.", "The gap of a halide in r²SCAN is typically 25 to 35% too narrow, by our tests."], "values": {"electron_frohlich_coupling": 3.05, "electron_polaron_binding_meV": 259, "electron_polaron_mass_m_e": 1.1, "hole_frohlich_coupling": null, "hole_polaron_binding_meV": null, "hole_polaron_mass_m_e": null, "mean_longitudinal_polar_phonon_meV": 81}, "structure": {"cell": {"a": 7.064}, "sites": [["Al", "8c", 0.25, 0.25, 0.25], ["F", "24g", 0, 0.2125, 0.2829]], "relaxed_in": "r²SCAN", "starting_structure": "a calculated one from the Open Quantum Materials Database"}, "ground_state": {"method": "r²SCAN", "program": "dft", "energy_above_hull_meV_per_atom": 0, "magnetic_order": "none"}, "notes_on_the_results": {"notes": ["ε∞ is 1.90 and ε₀ is 4.69, and 1/ε∞ − 1/ε₀, as a mean over directions, is 0.312. The longitudinal polar modes that screen most lie between 54 and 100 meV.", "Electrons, at Γ: the conductivity mass is 0.56, and α uses ⟨√m⟩² = 0.56. Summed over the polar modes, α is 3.05, and with a mean phonon of 81 meV the length √(ħ/2mω) is 9.2 Å. The polaron is bound by 259 meV, and its mass is 1.1.", "Holes, at Γ: the conductivity mass is 4.9, and α uses ⟨√m⟩² = 5.3, over 2 bands. Summed over the polar modes, α is 9.40, and with a mean phonon of 81 meV the length √(ħ/2mω) is 3.0 Å. The polaron is bound by 999 meV, and its mass is 470. The bands' mixing, which is left out, would make the polaron heavier. By direction and band, the masses run from about 3.1 to 13 or more, so one mass stands for them only roughly. The polaron's binding and mass are unsure, since so strongly coupled a carrier may well trap itself and hop, which a large polaron's model doesn't describe. None of these numbers for the holes counts as a value, since in r²SCAN another valley at H, or a flat stretch of the band, lies within 0.05 eV of their edge, and the model leaves that out."]}, "run_times": {"this_property": ["r²SCAN DFPT Γ-point phonons, permittivity and Born charges with their ground state (16 atoms, 4×4×4 k-mesh, further k-points of its own for the field's response): 10 s on 16 vCPUs (AMD EPYC).", "r²SCAN single point with band energies, 4 runs (16 atoms, 4×4×4 k-mesh): from 6 s (bands at 12 k-points) to 22 s (bands at 56 k-points) on 4 vCPUs (Intel Xeon), summing to 51 s.", "Together these used 6.1 vCPU-minutes."]}}